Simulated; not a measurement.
{"formula": "Mg(OH)2", "space_group": "P-3m1", "property": "the elastic constants, and the bulk, shear and Young's moduli", "method": {"name": "small strains, starting from the crystal as relaxed in BLYP", "program": "our DFT code", "run_in": "BLYP", "as_run": ["Our DFT code strained the relaxed crystal, in BLYP."], "by_quantity": ["bulk modulus: BLYP, Hill's mean"], "in_general": "The cell is strained slightly along each independent direction, its atoms are relaxed, and the elastic constants are read from the stresses, in the ground state's own method and magnetic order. The moduli are Hill's means for a dense polycrystal at 0 K. They say how a perfect crystal gives at first, and nothing of when it yields or breaks. Our DFT code, VASP or ABINIT gives the forces and stresses, and our own scripts fit the constants to them. Outside our DFT code they also relax the atoms, and they correct VASP's stress for its cutoff."}, "notes": ["Our DFT code strained the relaxed crystal, in BLYP."], "caution": "Some of these results are doubtful; see the notes after them.", "values": {"bulk_modulus_in_GPa": 29, "shear_modulus_in_GPa": 24, "Young's_modulus_in_GPa": 56}, "structure": {"cell": {"a": 3.209, "c": 5.099}, "sites": [["Mg", "1a", 0, 0, 0], ["O", "2d", "1/3", "2/3", 0.2041], ["H", "2d", "1/3", "2/3", 0.3935]], "relaxed_in": "BLYP", "starting_structure": "a measured one from the Crystallography Open Database"}, "notes_on_the_results": {"notes": ["Elastic constants in GPa (atoms relaxed under strains of about 1%, x along a and y in the plane of a and b): C₁₁ = 138, C₁₂ = 38.4, C₁₃ = 3.9, C₃₃ = 16.8, C₄₄ = 11.5, C₁₄ = 0.2.", "A polycrystal, by Hill's mean: bulk modulus 28.9 GPa, shear modulus 23.7 GPa, Young's modulus 55.9 GPa, Poisson's ratio 0.18. The crystal is so anisotropic that the mean is only a rough guide, since Reuss's and Voigt's bounds put the bulk modulus between 15.1 and 42.8 GPa and the shear modulus between 16.5 and 30.9 GPa."]}, "run_times": {"this_calculation": ["Our DFT code, BLYP relaxation in a fixed cell for the elastic constants, 5 runs (5 atoms, 450 k-points): from 2 s (1 step) to 56 s (6 steps) on 4 vCPUs (Intel Xeon), summing to 82 s."]}}